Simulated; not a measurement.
{"formula": "MnP3O9", "space_group": "P2_12_12_1", "property": "Bader charges", "method": {"name": "r²SCAN+U (U = 1.7 eV on Mn), with Bader's analysis of the density", "program": "our DFT code", "known_error": "In our tests on over 100 crystals, our DFT code's and VASP's mean charges of an element differed by 0.01 e in the median, and by about 0.3 e at most, in perchlorates, where our DFT code's match a calculation with all the electrons."}, "notes": ["Sites are numbered by element in the order of the structure's list, and are given only where an element's atoms differ by 0.05 e or more.", "A Bader charge is not an oxidation state: in a salt it's usually smaller, and in an alloy it also counts how the atoms share the space.", "Our own script averages the atoms' charges, and gives any maximum of the density on a bond between two like atoms of a non-metal or metalloid to those atoms.", "The remaining notes are on the crystal's structure and ground state.", "In our tests on oxides, the gap in r²SCAN with a U missed measured ones by 0.5 eV on average, and was about as often too wide as too narrow.", "r²SCAN+U can choose the wrong magnetic order, or give one to a crystal that really has none."], "caution": "The crystal's structure or ground state is in some doubt; see the notes after the results.", "values": {"mean_charges_e": {"Mn": 2.01, "P": 3.89, "O": -1.52}, "charges_of_unlike_sites_e": {"O1": -1.6, "O2": -1.51, "O3": -1.47, "O4": -1.46, "O5": -1.45, "O6": -1.6, "O7": -1.53, "O8": -1.45, "O9": -1.59}, "mean_basin_volumes_Å3": {"Mn": 7.9, "P": 2.8, "O": 15.2}}, "structure": {"cell": {"a": 8.285, "b": 8.324, "c": 8.873}, "sites": [["Mn", "4a", 0.1399, 0.1359, 0.3543], ["P", "4a", 0.0322, 0.6803, 0.8056], ["P", "4a", 0.1738, 0.5058, 0.3042], ["P", "4a", 0.2051, 0.1995, 0.9449], ["O", "4a", 0.0432, 0.2325, 0.8513], ["O", "4a", 0.0923, 0.1172, 0.5917], ["O", "4a", 0.0902, 0.5892, 0.177], ["O", "4a", 0.0936, 0.3618, 0.3723], ["O", "4a", 0.1341, 0.8178, 0.8624], ["O", "4a", 0.1508, 0.5406, 0.7469], ["O", "4a", 0.1614, 0.1675, 0.1027], ["O", "4a", 0.1873, 0.912, 0.3572], ["O", "4a", 0.2104, 0.6272, 0.4374]], "relaxed_in": "r²SCAN+U (U = 1.7 eV on Mn)", "starting_structure": "a calculated one from the Materials Project"}, "ground_state": {"method": "r²SCAN+U", "program": "our DFT code", "energy_above_hull_meV_per_atom": 9, "magnetic_order": "antiferromagnetic"}, "notes_on_the_results": {"notes": ["The remaining notes are on the crystal's structure and ground state.", "The crystal lies 9 meV per atom above another structure of this formula, one from the Materials Project in space group Pccn."]}, "run_times": {"this_property": ["Our DFT code, r²SCAN+U single point with Bader charges (52 atoms, 72 k-points, spin-polarised): 4.7 min on 16 vCPUs (Intel Xeon)."]}}